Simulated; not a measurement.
{"formula": "TlNbO(P2O7)", "space_group": "P2_1/c", "property": "spin–orbit splittings at the band edges", "method": {"name": "r²SCAN with spin–orbit coupling", "program": "dft", "known_error": "In our tests on 11 semiconductors with no atom heavier than tellurium, r²SCAN's split-off energies were typically 5% under the measured ones (in Carrier and Wei, arXiv:cond-mat/0403409), while its gaps are usually too narrow, and its spin splittings have had only one test against measurement (Sakano et al., arXiv:1205.3005)."}, "notes": ["The bands, and so the gap, were made self-consistent with spin–orbit coupling, with no atom moved.", "The crystal has an inversion, which with time reversal keeps every level twofold, so no band's spins are split.", "Coordinates of k are in the reciprocal axes of the conventional cell.", "The remaining notes are on the crystal's structure and ground state.", "In a wide-gap oxide of Ti, V, Nb, Ta, Mo or W, the gap in r²SCAN is typically 0 to 15% below the measured edge of absorption, by our tests."], "caution": "The crystal's structure or ground state is in some doubt; see the notes after the results.", "values": {"r²SCAN_gap_without_the_coupling_eV": 3.32, "r²SCAN_gap_with_the_coupling_eV": 3.31, "valence_top_at": "zone-boundary point k = (0.5, 0, 0)", "conduction_bottom_at": "Γ", "valence_spin_splitting_meV": 0, "valence_spin_splitting_coefficient_α_eV_Å": 0, "conduction_spin_splitting_meV": 0, "conduction_spin_splitting_coefficient_α_eV_Å": 0}, "structure": {"cell": {"a": 5.081, "b": 12.828, "c": 12.047, "beta": 111.08}, "sites": [["Tl", "4e", 0.2454, 0.1147, 0.0221], ["Nb", "4e", 0.4061, 0.0736, 0.7029], ["P", "4e", 0.0797, 0.7516, 0.7915], ["P", "4e", 0.191, 0.0865, 0.3867], ["O", "4e", 0.0632, 0.5157, 0.134], ["O", "4e", 0.0759, 0.2002, 0.3401], ["O", "4e", 0.1589, 0.2017, 0.6762], ["O", "4e", 0.2351, 0.6663, 0.3761], ["O", "4e", 0.2557, 0.6651, 0.7649], ["O", "4e", 0.3558, 0.0504, 0.3092], ["O", "4e", 0.3653, 0.1011, 0.5152], ["O", "4e", 0.4551, 0.0541, 0.8517]], "relaxed_in": "r²SCAN", "starting_structure": "a calculated one from the Materials Project"}, "ground_state": {"method": "r²SCAN", "program": "dft", "energy_above_hull_meV_per_atom": 5, "magnetic_order": "none"}, "notes_on_the_results": {"notes": ["Without the coupling, neither edge is a threefold level that lies clear of the other bands, so no split-off energy is given.", "The remaining notes are on the crystal's structure and ground state.", "The crystal lies 5 meV per atom above another structure of this formula, one from OQMD in space group C2/m."]}, "run_times": {"this_property": ["r²SCAN+SOC single point with band energies (48 atoms, 12 k-points, with a search for the band edges over many further k-points): 41 s on 16 vCPUs (AMD EPYC)."]}}